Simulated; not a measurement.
{"formula": "Sc3Mo4", "space_group": "I4/mmm", "property": "relaxed structure and formation energy", "method": {"name": "r²SCAN", "program": "dft", "known_error": "On alloys and other crystals with few anions or none in our tests, it missed measured formation enthalpies by 0.05 eV per atom and volumes by 1.5% on average. Its competing phases and elements may have used any of our builds. Put on one zero, their energies agreed within 0.13 meV per atom in nine of ten, but about one magnetic run in fifty ended in another state."}, "notes": ["A learned potential took the relaxation's first steps, and DFT finished it. No distortion of lower symmetry was looked for, except any that an order of spins or orbitals brings, so the crystal may be unstable against one.", "The hull is built from a list of measured and predicted phases of these elements, in the same method. Most of those were relaxed by a learned potential and then loosely by DFT, which in a few left the potential's cell as it was.", "In our tests the cohesive energies of 22 transition metals missed by 0.4 eV per atom on average, and a compound carries its elements' errors in proportion.", "The states at the Fermi level are averaged over about 0.1 eV.", "A label such as Sc1 counts that element's sites, in the structure's order.", "The formation energy is relative to hcp Sc (ferromagnetic in r²SCAN, unlike the real metal; the moments lower that metal by about 40 meV per Sc atom) and bcc Mo.", "Our list of phases has no other structure of this formula, so none was compared."], "structure": {"cell": {"a": 3.208, "c": 25.416}, "sites": [["Sc", "2a", 0, 0, 0], ["Sc", "4e", 0, 0, 0.302], ["Mo", "4e", 0, 0, 0.1278], ["Mo", "4e", 0, 0, 0.4254]], "relaxed_in": "r²SCAN", "before_relaxation": {"source": "a calculated one from the Alexandria database", "space_group": "I4/mmm", "cell": {"a": 3.217, "c": 25.344}, "sites": [["Sc", "2a", 0, 0, 0], ["Sc", "4e", 0, 0, 0.3012], ["Mo", "4e", 0, 0, 0.1286], ["Mo", "4e", 0, 0, 0.4255]]}}, "values": {"formation_energy_eV_per_atom": 0.035, "energy_above_hull_meV_per_atom": 35, "cohesive_energy_eV_per_atom": 4.91, "band_gap_eV": 0.0, "states_at_fermi_level_per_eV_per_atom": 0.83, "unenhanced_sommerfeld_coefficient_mJ_per_K2_per_mol_of_atoms": 1.96, "density_g_per_cm3": 6.59, "volume_Å3_per_atom": 18.68, "magnetic_order": "none", "dimensions_of_bonding": 3, "is_polar": false, "nearest_neighbours_Å": {"Mo–Mo": 2.64, "Sc–Mo": 2.89}, "neighbours": {"Sc1": "10 Mo (8 at 2.96 and 2 at 3.25 Å) and 4 Sc at 3.21 Å", "Sc2": "5 Mo (4 at 2.89 and 1 at 3.14 Å) and 8 Sc (4 at 3.21 and 4 at 3.48 Å)", "Mo1": "8 Mo (4 at 2.64 and 4 at 3.21 Å) and 5 Sc (4 at 2.89 and 1 at 3.25 Å)", "Mo2": "8 Mo (4 at 2.64 and 4 at 3.21 Å) and 5 Sc (4 at 2.96 and 1 at 3.14 Å)"}, "lowest_mixture_of_other_formulas": [{"formula": "Mo", "share_of_atoms": 0.571}, {"formula": "Sc", "share_of_atoms": 0.429}], "energy_above_that_mixture_meV_per_atom": 35}, "notes_on_the_results": {"notes": ["The relaxed crystal is itself among the listed phases, one from Alexandria.", "No lower state came from starting with parallel or opposed spins."]}, "run_times": {"relaxation_and_ground_state": ["The learned potential PET-MAD, first guess at the structure, which DFT may not use (7 atoms): 10 s on 4 vCPUs (AMD EPYC).", "r²SCAN single point, 19 runs: from 7 s (7 atoms, 256 k-points, light settings) to 31 s (14 atoms, 128 k-points, spin-polarised, light settings) on 4 vCPUs (AMD EPYC), summing to 4.9 min.", "r²SCAN single point (14 atoms, 196 k-points, spin-polarised, light settings): 20 s on 16 vCPUs (AMD EPYC).", "r²SCAN relaxation (7 atoms, 288 k-points, 7 steps): 23 s on 4 vCPUs (AMD EPYC).", "r²SCAN single point with band energies (7 atoms, 324 k-points, bands at 157 k-points): 17 s on 4 vCPUs (AMD EPYC).", "Together these used 28 vCPU-minutes."]}}